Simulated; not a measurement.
{"formula": "CaFe2In9", "space_group": "P6/mmm", "property": "Bader charges", "method": {"name": "r²SCAN, with Bader's analysis of the density", "program": "our DFT code", "known_error": "In our tests on over 100 crystals, our DFT code's and VASP's mean charges of an element differed by 0.01 e in the median, and by about 0.3 e at most, in perchlorates, where our DFT code's match a calculation with all the electrons."}, "notes": ["Sites are numbered by element in the order of the structure's list, and are given only where an element's atoms differ by 0.05 e or more.", "A Bader charge is not an oxidation state: in a salt it's usually smaller, and in an alloy it also counts how the atoms share the space.", "Our own script averages the atoms' charges, and gives any maximum of the density on a bond between two like atoms of a non-metal or metalloid to those atoms.", "Electrons between the atoms, as in an electride, count as an atom's unless the density has a maximum there.", "The remaining notes are on the crystal's structure and ground state.", "r²SCAN puts the magnetic metals Cr, Fe and Co too low in energy beside many of their compounds, so one that has been made can seem unstable, most of all where that element is among its competing phases.", "r²SCAN can give a metal moments that are too large, or that the real one lacks, and can choose the wrong order."], "caution": "The crystal's structure or ground state is in some doubt; see the notes after the results.", "structure": {"cell": {"a": 8.926, "c": 4.095}, "sites": [["Ca", "1a", 0, 0, 0], ["Fe", "2c", "1/3", "2/3", 0], ["In", "3f", 0.5, 0, 0], ["In", "6m", 0.2024, 0.4048, 0.5]], "relaxed_in": "r²SCAN", "starting_structure": "a calculated one from the Alexandria database"}, "values": {"mean_charges_e": {"Ca": 1.42, "Fe": -0.19, "In": -0.12}, "charges_of_unlike_sites_e": {"In1": 0.0, "In2": -0.17}, "mean_basin_volumes_Å3": {"Ca": 18.7, "Fe": 15.3, "In": 25.9}}, "ground_state": {"method": "r²SCAN", "program": "our DFT code", "energy_above_hull_meV_per_atom": 118, "magnetic_order": "antiferromagnetic"}, "notes_on_the_results": {"notes": ["The remaining notes are on the crystal's structure and ground state.", "In its magnetic order, a distortion strains the crystal by up to 0.4% and shifts atoms by up to 0.03 Å, which is averaged out in the structure that is given."]}, "run_times": {"this_property": ["Our DFT code, r²SCAN single point with Bader charges (24 atoms, 180 k-points, spin-polarised): 85 s on 16 vCPUs (Intel Xeon)."]}}